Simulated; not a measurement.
{"film": "amorphous In–Ga–Zn oxide (In:Ga:Zn = 2:3:1)", "defect": "one added H", "method": "Plane-wave PAW DFT in VASP 6.6.1, with the potentials In_d, Ga_d_GW, Zn, O and H, at 450 eV, in a periodic amorphous cell of about 72 metal atoms, made self-consistent at the one k-point (¼, ¼, ¼). Each run begins with a rough one in PBEsol, which in a charged cell gives a BRMIX warning, as it starts from neutral atoms. Every run is a single point at a structure that r²SCAN relaxed in our DFT code, in a cell that a learned potential had quenched. A defect's structure is a minimum from a search about one site. It needn't be the lowest there, nor its charge the stable one. The cell has one defect for about 100 O, and a uniform background cancels any charge. Its O are matched to the perfect film's by the least movement, which also names any vacant site, and a distance from the defect is from the nearest of that site and its H. r²SCAN and LAK are meta-GGAs, and HSE06 is a screened hybrid. A shift is a core electron's binding energy, as XPS sees it, less its element's mean in the perfect cell. An initial-state shift has no hole, and is that of the depth of r²SCAN's 1s level, for the metals too. A shift with the hole comes from the cost in total energy of taking an electron from one atom's O 1s, In 3d, Ga 2p or Zn 2p shell and out of the cell, while the valence electrons relax, without spin, and the atoms and the other core electrons are held. That cost less the 1s level's depth is set against its mean over eight O, or two atoms of that metal, drawn at random from the perfect cell, and the difference is added to the initial-state shift. A defect's cell is aligned with the perfect one on the levels of the half of the atoms that lie furthest from the defect. The atoms described are any hydroxyl's O, the nearest metal to any H on metal and, where electrons are trapped, the nearby metal or pair of metals whose spheres gain most s electrons in r²SCAN. Beside an H, those must also match the metals that hold the electrons in our DFT code. If that leaves no O or no metal, the most changed one is added, which is that within 4 Å whose 1s level the defect moves most, up or down. In, Ga and Zn count as bonded to O within 2.65, 2.35 and 2.5 Å, and to H within 2.45, 2.2 and 2.25, and H to O within 1.3.", "film's_making": "The film is modelled by 8 cubic, periodic and stoichiometric cells of 174 atoms, with no surface and no hydrogen of their own. A learned potential cooled each from a melt, at 10 K/ps from 1,900 to 700 K, at no pressure. r²SCAN relaxed the cells to zero pressure, though a cube keeps a shear stress of about 1 GPa, and aged them: it put a vacancy (neutral, and +2) or a proton at each O, or a hydride beside each metal atom, relaxed, undid that and relaxed again, and kept any form that was over 0.04 eV lower with no O–O or metal–metal bond. A wider search can still find lower ones. A sputtered or ALD film isn't made so, and its structure may differ.", "known_errors": "An initial-state shift can have the wrong sign beside a defect: in our first 450 or so defects, r²SCAN's hole added 0.4 to 1.0 eV at a hydroxyl, and took 0.3 to 1.0 eV from a metal with trapped electrons, 0.2 ± 0.1 from a hydride's metal and 0.1 ± 0.2 from an O beside a vacancy. Beside a charged defect that was alone, with no free carriers, the shifts would be roughly 0.2 eV higher for each positive charge and lower for each negative one, which can be 100% of them, and that isn't added. The few drawn atoms leave the zero of the shifts with a hole unsure by about 0.04 eV, or 8% of a shift of 0.5 eV. In five defects' cells, a cutoff of 600 eV or four k-points moved r²SCAN's shifts by at most 0.01 eV, or 2% of their mean size. Between gases, such shifts were within about 5% of those of PySCF with all electrons, though each metal had only two or three gases. No larger cell was tried, and no second code has repeated a film.", "lab_check": "Against hydroxyls' measured O 1s shifts in eight crystalline hydroxides and oxyhydroxides, r²SCAN's were 14% (0.16 eV) off on average, mostly too small, which passes our bar of 25%. LAK's and HSE06's were 12% off. In amorphous InGaZnO₄, ZnGa₂O₄ and ZnAl₂O₄, seven separations of O 1s from a metal's line, less the same in that metal's own oxide, were 92% (0.23 eV) off in r²SCAN, which misses that bar, though the sources themselves scatter by 0.1 to 0.3 eV. The shifts of metal–metal bonds in GaSe and InSe had the right sign and were 33% too small, but are too few for a test. No shift at a vacancy or a hydride was checked.", "series": "XPS shifts: added H atoms in amorphous In–Ga–Zn oxide (In:Ga:Zn = 2:3:1)", "cell": {"name": "cell 6, site 72", "atoms_with_no_defect": "In24 Ga36 Zn12 O102", "side_Å": 13.13, "film's_density_g/cm³": 5.81}, "charge": "−1", "hydrogen_is": "H on metal", "atoms_within_4_Å_of_the_defect_or_described_below,_by_their_numbers_in_this_cell,_xyz_in_Å": "H 174: 0.00 0.00 0.00; In 20: 1.55 -0.13 0.75; O 167: 0.56 1.33 -2.15; O 148: -0.77 -1.00 2.27; O 72: -1.07 -2.07 -1.41; O 141: 2.24 -1.15 -1.35; O 168: 2.04 2.08 0.39; O 160: 1.41 -2.28 1.35; In 16: 0.88 -2.78 -0.83; Ga 43: 1.13 2.69 -1.07; O 163: 1.46 0.63 2.78; Ga 41: -1.28 2.07 -2.27; O 117: -1.99 0.40 -2.68; O 77: -0.62 3.21 -0.90; Ga 46: -1.40 -1.30 -3.05; Ga 39: -0.34 0.27 3.64; Ga 42: -0.35 -2.82 2.31; Ga 54: -2.27 -2.96 -0.34; O 86: -0.75 -3.67 0.59; In 15: 1.66 0.16 -3.40; O 140: 3.75 0.05 0.83; In 17: -2.90 -1.02 2.42; O 85: -3.58 0.72 1.44", "about_this_form": ["This form came from a search for H on metal, which usually isn't the lowest at this charge: in r²SCAN a hydroxyl beside a metal–metal bond is often lower."], "atoms": [{"line": "O 1s of atom 141", "is": "the most changed O within 4 Å", "neighbours_(and_how_many_O_each_metal_has)": "Ga at 1.85 Å (4 O), In at 2.19 Å (6 O), In at 2.43 Å (5 O), In at 2.50 Å (6 O)", "from_the_defect_Å": 2.85, "in_the_perfect_film": "Ga at 1.89 Å (4 O), In at 2.18 Å (6 O), In at 2.19 Å (5 O)", "moved_from_there_Å": 0.21, "initial-state_shift_in_r²SCAN_eV": -0.06, "of_which_the_change_from_the_perfect_film_eV": -0.36, "shift_with_the_hole_eV": {"r²SCAN": -0.3, "LAK": -0.29, "HSE06": -0.33}}, {"line": "In 3d of atom 20", "is": "the nearest metal to an H on metal", "neighbours": "O at 2.18, 2.21, 2.23, 2.29 and 2.43 Å; H at 1.72 Å; nearest metal Ga at 3.04 Å", "from_the_defect_Å": 1.72, "in_the_perfect_film": "O at 2.11, 2.13, 2.13, 2.18 and 2.19 Å; nearest metal Ga at 2.95 Å", "moved_from_there_Å": 0.39, "initial-state_shift_in_r²SCAN_eV": -0.1, "of_which_the_change_from_the_perfect_film_eV": -0.72, "shift_with_the_hole_eV": {"r²SCAN": -0.21, "LAK": -0.2, "HSE06": -0.26}}], "other_atoms_within_4_Å": {"columns": "the atom (and its neighbours), its distance from the defect in Å, its initial-state shift in r²SCAN, and the change in that from the perfect film, in eV", "rows": ["O 167 (InGa2) 2.59 -0.45 -0.23", "O 148 (InGa2) 2.60 -0.06 -0.20", "O 72 (InGa2) 2.72 0.23 -0.11", "O 168 (In2Ga2, was InGa2) 2.94 0.26 -0.26", "O 160 (In2Ga2) 3.00 0.20 -0.25", "In 16 (6 O) 3.03 0.19 0.04", "Ga 43 (4 O) 3.11 -0.10 -0.14", "O 163 (In2GaZn) 3.21 0.20 -0.14", "Ga 41 (5 O) 3.33 -0.51 -0.05", "O 117 (InGa2) 3.36 -0.22 0.04", "O 77 (Ga3) 3.39 0.23 -0.06", "Ga 46 (4 O) 3.60 -0.21 0.01", "Ga 39 (5 O) 3.66 -0.15 -0.08", "Ga 42 (5 O) 3.67 0.42 -0.08", "Ga 54 (4 O) 3.75 0.47 0.03", "O 86 (InGa2Zn) 3.79 1.05 -0.04", "In 15 (6 O, was 5 O) 3.79 -0.14 -0.13", "O 140 (In2Ga) 3.84 0.04 -0.04", "In 17 (6 O) 3.91 0.13 0.05", "O 85 (In2Ga) 3.92 0.49 0.07"]}, "initial-state_shifts_in_r²SCAN_of_the_cell's_102_O": {"mean_change_from_the_perfect_film_of_the_12_within_4_Å_eV": -0.13, "greatest_eV": {"here": 1.05, "at_the_same_sites_in_the_perfect_film": 1.09}, "number_over_+0.8_eV": {"here": 1, "at_the_same_sites_in_the_perfect_film": 1}}, "rough_addition_to_the_shifts_beside_the_defect_if_it_were_alone,_with_no_background_or_free_carriers,_as_a_point_charge_in_the_film's_calculated_static_permittivity_eV": -0.2, "mean_seconds_for_one_hole_on_16_vCPUs,_with_the_last_two_starting_from_r²SCAN's_orbitals": {"the start in PBEsol": 268, "r²SCAN": 435, "LAK": 568, "HSE06": 2782}, "run_times": ["r²SCAN ground state, with core levels and field gradients, in VASP, 2 runs (174 to 175 atoms): 623 to 642 s each on 16 vCPUs (Intel Xeon).", "single points with a core hole in r²SCAN, then LAK, then HSE06, in VASP, 2 runs (175 atoms): 3,990 to 4,117 s each on 16 vCPUs (AMD EPYC).", "LAK ground state, with core levels and field gradients, in VASP (175 atoms): 1,049 s on 16 vCPUs (AMD EPYC).", "HSE06 ground state, with core levels and field gradients, in VASP (175 atoms): 4,007 s on 16 vCPUs (AMD EPYC)."]}